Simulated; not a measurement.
{"material": "Ni2B", "structure_type": "space group I4/mcm", "space_group": "I4/mcm (140)", "method": "Plane-wave PAW DFT, on a perfect, fully ordered crystal. r²SCAN, PBEsol and RPBE each relaxed it at 0 K within its space group, and searched its primitive cell for a lower electronic or magnetic state. Each keeps its own lattice. The main method is r²SCAN, whose lattice and moments any further method takes, with no such search. Spin–orbit coupling is left out unless it's named. Each film or square line is a flawless single crystal at 295 K, with the bulk's bands, and with walls that are assumed to scatter every electron diffusely. Grain boundaries, liners, surface states and confinement are left out, so the narrowest widths only show that model's limit. It's solved in the relaxation-time approximation, in which each state takes the transport time of the nearest patch of the Fermi surface in the bulk's full Boltzmann solution for scattering by phonons. A mean is over 192 evenly spread orientations, as for long grains in series.", "lab_check": "This model passed its lab check on elemental metals' films. With diffuse faces the main method differed from 16 measured rises in resistivity of thin single-crystal films, of 6 elemental metals and nearly all from one laboratory, by 39% on average (12 too low), where our limit for passing is 50%, and gave about half of the one magnet's. It differed from 12 less certain values by a factor of 1.5 on average. An earlier study of this model missed a stricter limit on more films. Lines are unchecked. No compound has a firm check.", "conventional_cell_by_method": {"r²SCAN": {"a_A": 4.9272, "c_A": 4.2122}, "PBEsol": {"a_A": 4.9192, "c_A": 4.2095}, "RPBE": {"a_A": 5.0109, "c_A": 4.2995}}, "primitive_cell_in_r²SCAN": {"vectors_A": [[-2.4636, 2.4636, 2.1061], [2.4636, -2.4636, 2.1061], [2.4636, 2.4636, -2.1061]], "fractional_sites": [["Ni", 0.669, 0.169, 0.838], ["Ni", 0.331, 0.831, 0.162], ["Ni", 0.169, 0.331, 0.5], ["Ni", 0.831, 0.669, 0.5], ["B", 0.25, 0.25, 0.0], ["B", 0.75, 0.75, 0.0]]}, "largest_difference_from_a_fuller_solution_on_the_Cartesian_axes_at_5_to_20_nm_percent": {"r²SCAN": 0.7, "PBEsol": 0.8, "RPBE": 0.6}, "widths_nm": [2, 3, 4, 5, 7, 10, 15, 20, 30, 50], "mean_resistivity_uohm_cm": {"r²SCAN": {"bulk": 8.31, "film": [27.7, 21.9, 18.8, 16.8, 14.5, 12.6, 11.2, 10.4, 9.67, 9.09], "line": [50.7, 36.8, 29.8, 25.5, 20.6, 16.8, 13.9, 12.4, 11.0, 9.86]}, "PBEsol": {"bulk": 8.26, "film": [27.6, 21.8, 18.7, 16.8, 14.4, 12.6, 11.1, 10.4, 9.62, 9.04], "line": [50.6, 36.7, 29.7, 25.4, 20.5, 16.8, 13.8, 12.4, 10.9, 9.81]}, "RPBE": {"bulk": 9.64, "film": [29.7, 23.6, 20.4, 18.3, 15.9, 14.0, 12.5, 11.8, 11.0, 10.4], "line": [52.9, 38.6, 31.4, 27.1, 22.0, 18.2, 15.3, 13.8, 12.3, 11.2]}}, "least_and_most_of_the_orientations_tried_in_r²SCAN_uohm_cm": {"film": {"5 nm": [10.6, 21.7], "10 nm": [8.45, 15.6], "20 nm": [7.27, 12.4]}, "line": {"5 nm": [15.2, 32.6], "10 nm": [10.7, 20.9], "20 nm": [8.41, 15.0]}}, "by_top_face_in_r²SCAN_uohm_cm": {"(001), with the current along [100]": {"film": {"5 nm": 15.9, "10 nm": 13.2, "20 nm": 11.4}, "line": {"5 nm": 21.0, "10 nm": 15.5, "20 nm": 12.6}}, "(001), with the current at right angles to [100]": {"film": {"5 nm": 15.9, "10 nm": 13.2, "20 nm": 11.4}, "line": {"5 nm": 21.0, "10 nm": 15.5, "20 nm": 12.6}}, "(100), with the current along [001]": {"film": {"5 nm": 10.6, "10 nm": 8.45, "20 nm": 7.27}, "line": {"5 nm": 15.2, "10 nm": 10.7, "20 nm": 8.41}}, "(100), with the current at right angles to [001]": {"film": {"5 nm": 14.4, "10 nm": 12.0, "20 nm": 10.7}, "line": {"5 nm": 21.0, "10 nm": 15.5, "20 nm": 12.6}}, "(110), with the current along [1-11]": {"film": {"5 nm": 18.4, "10 nm": 13.7, "20 nm": 11.1}, "line": {"5 nm": 28.4, "10 nm": 18.3, "20 nm": 13.3}}, "(110), with the current at right angles to [1-11]": {"film": {"5 nm": 13.5, "10 nm": 10.4, "20 nm": 8.67}, "line": {"5 nm": 19.8, "10 nm": 13.4, "20 nm": 10.1}}, "(101), with the current along [11-1]": {"film": {"5 nm": 17.3, "10 nm": 13.0, "20 nm": 10.7}, "line": {"5 nm": 28.4, "10 nm": 18.3, "20 nm": 13.2}}, "(101), with the current at right angles to [11-1]": {"film": {"5 nm": 16.8, "10 nm": 13.0, "20 nm": 11.0}, "line": {"5 nm": 29.4, "10 nm": 18.9, "20 nm": 13.7}}, "(111), with the current along [10-1]": {"film": {"5 nm": 16.7, "10 nm": 12.4, "20 nm": 10.2}, "line": {"5 nm": 23.3, "10 nm": 15.7, "20 nm": 11.7}}, "(111), with the current at right angles to [10-1]": {"film": {"5 nm": 19.7, "10 nm": 14.3, "20 nm": 11.5}, "line": {"5 nm": 28.1, "10 nm": 18.2, "20 nm": 13.3}}}, "mean_resistivity_of_a_10_nm_line": {"range_across_methods_as_percent_of_their_mean": 8.6, "over_copper's_in_the_same_functional": {"r²SCAN": 2.07, "PBEsol": 2.09, "RPBE": 2.1}}, "mean_resistivity_of_a_5_nm_line": {"range_across_methods_as_percent_of_their_mean": 6.5, "over_copper's_in_the_same_functional": {"r²SCAN": 1.76, "PBEsol": 1.77, "RPBE": 1.75}}, "run_times": ["r²SCAN relaxation of the crystal, with a search for lower electronic states, in the DFT code (6 atoms): 422 s on 32 vCPUs (Intel Xeon).", "PBEsol relaxation of the crystal, with a search for lower electronic states, in the DFT code (6 atoms): 337 s on 32 vCPUs (Intel Xeon).", "RPBE relaxation of the crystal, with a search for lower electronic states, in the DFT code (6 atoms): 438 s on 32 vCPUs (Intel Xeon).", "r²SCAN phonons and phonon-limited resistivity, in the DFT code (6 atoms): 2,844 s on 32 vCPUs (AMD EPYC 9755).", "PBEsol phonons and phonon-limited resistivity, in the DFT code (6 atoms): 852 s on 32 vCPUs (AMD EPYC).", "RPBE phonons and phonon-limited resistivity, in the DFT code (6 atoms): 2,661 s on 32 vCPUs (AMD EPYC 9755)."]}